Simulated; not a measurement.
{"formula": "InI", "space_group": "Cmcm", "property": "relaxed structure and ground state", "method": {"name": "PBEsol", "program": "dft", "in_general": "The crystal is relaxed with density functional theory in a plane-wave PAW code, using PBEsol, a GGA functional, with spin. DFT starts from a learned potential's guess (PET-MAD or PET-OMat) where that lies near the starting structure, and from the starting structure too where the guess goes far. A few collinear magnetic orders are tried wherever a moment survives, and the relaxation keeps the starting symmetry unless such an order lowers it. All this is at 0 K, for perfectly ordered crystals, without zero-point energy, spin–orbit coupling, a Hubbard U or long-range dispersion forces.", "caveats": ["Spin–orbit coupling, which is left out, may narrow this gap. In our tests on 207 iodides, pooled over methods from PBE and r²SCAN to hybrids and G₀W₀, it took 0.2 eV off the gap in the median, and up to 0.5."]}, "structure": {"cell": {"a": 4.74, "b": 12.458, "c": 4.689}, "sites": [["In", "4c", 0, 0.0978, 0.25], ["I", "4c", 0, 0.355, 0.25]], "relaxed_in": "PBEsol", "starting_structure": "a measured one from the Crystallography Open Database", "before_relaxation": {"space_group": "Cmcm", "cell": {"a": 4.763, "b": 12.781, "c": 4.909}, "sites": [["In", "4c", 0, 0.1014, 0.25], ["I", "4c", 0, 0.3557, 0.25]]}}, "values": {"volume_Å3_per_atom": 34.6, "density_g_per_cm3": 5.8, "formation_energy_eV_per_atom": -0.431, "band_gap_eV": 0.88, "least_direct_gap_eV": 0.94, "magnetic_order": "none"}, "measured": ["Measured at an unlisted temperature: a = 4.763 Å, b = 12.781 Å and c = 4.909 Å (Meyer and Staffel, Zeitschrift für anorganische und allgemeine Chemie 574, 114, 1989; COD 1541230). The relaxed volume is 7.3% smaller. In the measured cell, the relaxed fractional coordinates put every atom within 0.05 Å of its measured place."], "notes_on_the_results": {"notes": ["Relaxed InI: space group Cmcm, 4 atoms in the primitive cell, 34.60 Å³ per atom, 5.80 g/cm³", "Neighbours: In has 7 I (1 at 3.20, 4 at 3.38 and 2 at 3.84 Å) and 2 In at 3.38 Å. I has 7 In (1 at 3.20, 4 at 3.38 and 2 at 3.84 Å).", "Formation energy: −0.431 eV per atom, from tetragonal In (space group I4/mmm) and solid I₂ (space group Cmce).", "Magnetism: no moments survive from a start with parallel spins.", "Band gap (PBEsol): 0.88 eV, indirect, from a point near k = (0.41, 1, 0) to a point near k = (0, 1, 0.31). The least direct gap is 0.94 eV, at a point near k = (0, 1, 0.31). Spin–orbit coupling, which is left out, may narrow this gap. In our tests on 207 iodides, pooled over methods from PBE and r²SCAN to hybrids and G₀W₀, it took 0.2 eV off the gap in the median, and up to 0.5. Here k is in the reciprocal axes of the conventional cell."]}, "run_times": {"this_calculation": ["PBEsol single point (4 atoms, 75 k-points, spin-polarised): 16 s on 4 vCPUs (Intel Xeon).", "PBEsol relaxation, 2 runs (4 atoms): 24 s (256 k-points, 6 steps) and 43 s (75 k-points, 10 steps) on 4 vCPUs (Intel Xeon).", "PBEsol single point with band energies, 3 runs (4 atoms, 75 k-points): from 3 s (bands at 8 k-points) to 13 s (bands at 98 k-points) on 4 vCPUs (Intel Xeon), summing to 22 s.", "Together these used 7.0 vCPU-minutes."]}}